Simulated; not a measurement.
{"formula": "TbAl2Ge2", "space_group": "P-3m1", "property": "Bader charges", "method": {"name": "r²SCAN, with Bader's analysis of the density", "program": "our DFT code", "known_error": "In our tests on ten compounds of lanthanides with 4f in the core, our DFT code's charge on the lanthanide was 0.03 to 0.08 e higher than VASP's, and no other element's differed by more."}, "notes": ["A Bader charge is not an oxidation state: in a salt it's usually smaller, and in an alloy it also counts how the atoms share the space.", "Our own script averages the atoms' charges, and gives any maximum of the density on a bond between two like atoms of a non-metal or metalloid to those atoms.", "Electrons between the atoms, as in an electride, count as an atom's unless the density has a maximum there.", "The remaining notes are on the crystal's structure and ground state.", "Tb is calculated as trivalent, with its 4f electrons held in the core, so their moment and levels are left out. Its PAW file is pslibrary's, regenerated with an added f projector that was set by agreement with VASP."], "values": {"mean_charges_e": {"Tb": 1.53, "Al": 1.72, "Ge": -2.49}, "mean_basin_volumes_Å3": {"Tb": 18.3, "Al": 9.2, "Ge": 33.5}}, "structure": {"cell": {"a": 4.237, "c": 6.667}, "sites": [["Tb", "1a", 0, 0, 0], ["Al", "2d", "1/3", "2/3", 0.3569], ["Ge", "2d", "1/3", "2/3", 0.7397]], "relaxed_in": "r²SCAN", "starting_structure": "a measured one from the Crystallography Open Database"}, "ground_state": {"method": "r²SCAN", "program": "our DFT code", "energy_above_hull_meV_per_atom": 0, "magnetic_order_without_4f_moments": "none"}, "run_times": {"this_property": ["Our DFT code, r²SCAN single point with Bader charges (5 atoms, 972 k-points): 12 s on 4 vCPUs (AMD EPYC)."]}}